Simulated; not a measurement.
{"formula": "RbAuO2", "space_group": "Cmcm", "property": "relaxed structure and formation energy", "method": {"name": "r²SCAN", "program": "our DFT code", "known_error": "On oxides and halides in our tests, it missed measured formation enthalpies by 0.07 eV per atom and volumes by 1% on average. Its competing phases and elements may have used any of our builds. Put on one zero, their energies agreed within 0.13 meV per atom in nine of ten, but about one magnetic run in fifty ended in another state."}, "notes": ["A learned potential took the relaxation's first steps, and DFT finished it. No distortion of lower symmetry was looked for, except any that an order of spins or orbitals brings, so the crystal may be unstable against one.", "The values with spin–orbit coupling rest on a further run, with no atom moved. All the others leave it out. In our tests on six compounds, our DFT code and VASP differed by 0.01 eV per atom on average in the coupling's effect on the formation energy.", "The hull is built from a list of measured and predicted phases of these elements, in the same method. Most of those were relaxed by a learned potential and then loosely by DFT, which in a few left the potential's cell as it was.", "In our tests the cohesive energies of 22 transition metals missed by 0.4 eV per atom on average, and a compound carries its elements' errors in proportion.", "The formation energy is relative to bcc Rb, fcc Au and O₂ molecules.", "In our tests on compounds of Rh, Ir, Pd, Pt or Au with oxygen or a halogen, the gap in r²SCAN was typically 30 to 50% narrower than HSE06's, which may itself be too wide."], "structure": {"cell": {"a": 4.674, "b": 12.279, "c": 6.034}, "sites": [["Rb", "4c", 0, 0.2, 0.25], ["Au", "4c", 0, 0.4975, 0.25], ["O", "8f", 0, 0.3921, -0.0048]], "relaxed_in": "r²SCAN", "before_relaxation": {"source": "a measured one from the Crystallography Open Database", "space_group": "Cmcm", "cell": {"a": 4.56, "b": 12.3, "c": 5.96}, "sites": [["Rb", "4c", 0, 0.189, 0.25], ["Au", "4c", 0, 0.5, 0.25], ["O", "8f", 0, 0.382, 0]]}}, "values": {"formation_energy_eV_per_atom": -0.89, "energy_above_hull_meV_per_atom": 0, "cohesive_energy_eV_per_atom": 3.35, "band_gap_eV": 1.95, "gap_is_direct": false, "least_direct_gap_eV": 2.33, "density_g_per_cm3": 6.03, "volume_Å3_per_atom": 21.64, "magnetic_order": "none", "formation_energy_with_spin_orbit_eV_per_atom": -0.915, "band_gap_with_spin_orbit_eV": 1.98, "least_direct_gap_with_spin_orbit_eV": 2.36, "dimensions_of_bonding": 3, "is_polar": false, "nearest_neighbours_Å": {"Au–O": 2.01, "Rb–O": 2.82}, "neighbours": {"Rb": "6 O (2 at 2.82 and 4 at 2.99 Å)", "Au": "4 O at 2.01 Å [AuO₄ square, angles 83 to 100°]", "O": "2 Au at 2.01 Å (97° apart) and 3 Rb (1 at 2.82 and 2 at 2.99 Å)"}, "shortest_distances_of_other_pairs_Å": {"Au–Au": 3.02, "Rb–Au": 3.41}, "lowest_mixture_of_other_formulas": [{"formula": "RbAu2O4", "space_group": "I4_1/a", "share_of_atoms": 0.438, "formation_energy_eV_per_atom": -0.565, "structure_is_from": "OQMD"}, {"formula": "RbAuO", "space_group": "I4/mmm", "share_of_atoms": 0.375, "formation_energy_eV_per_atom": -0.936, "structure_is_from": "the Materials Project"}, {"formula": "RbO2", "space_group": "Immm", "share_of_atoms": 0.188, "formation_energy_eV_per_atom": -0.936, "structure_is_by_analogy": true}], "energy_above_that_mixture_meV_per_atom": -116}, "measured": ["Measured at an unlisted temperature: a = 4.560 Å, b = 12.300 Å and c = 5.960 Å (Wasel-Nielen and Hoppe, Zeitschrift für anorganische und allgemeine Chemie, 1970; COD 1510261). The relaxed volume is 3.6% larger. In the measured cell, the relaxed fractional coordinates put every atom within 0.14 Å of its measured place. One Rb atom's 2 nearest Au in the measured crystal lie at a mean of 3.26 Å, and in the relaxed one the same atoms lie at a mean of 3.41 Å. One Au atom's 4 nearest O in the measured crystal lie at a mean of 2.08 Å, and in the relaxed one the same atoms lie at a mean of 2.01 Å. Either the calculation or the measurement may be at fault, since published coordinates are often much less sure than the cell.", "Measured: density 6.2 g/cm³ (KCuO2 type, X-ray diffraction).", "Measured: volume 20.89 Å³/atom (diffraction)."], "notes_on_the_results": {"notes": ["Through its 4 O, Au shares edges with 2 Au. That count leaves out Rb.", "Another structure of this formula, one from our own calculations in space group Cmce, lies 3 meV per atom below the crystal, which counts as a tie, and its volume is about 18% smaller.", "The relaxed crystal is itself among the listed phases, one from the Materials Project, and the Materials Project or the COD lists a sample in its space group.", "No moments survive from a start with parallel spins.", "The band gap is indirect, from a point near k = (0.38, 0, 0) to a point near k = (0.03, 1, 0.46). The least direct gap lies at a point near k = (0.44, 0, 0). Here k is in the reciprocal axes of the conventional cell."]}, "run_times": {"relaxation_and_ground_state": ["Our DFT code, r²SCAN single point, 3 runs (8 atoms): from 8 s (48 k-points) to 11 s (216 k-points) on 4 vCPUs (AMD EPYC), summing to 28 s.", "Our DFT code, r²SCAN relaxation (8 atoms, 48 k-points, 5 steps): 12 s on 4 vCPUs (AMD EPYC).", "Our DFT code, r²SCAN single point with band energies, 3 runs (8 atoms, 48 k-points): from 6 s (bands at 7 k-points) to 12 s (bands at 84 k-points) on 4 vCPUs (AMD EPYC), summing to 27 s.", "Our DFT code, r²SCAN+SOC single point with band energies (8 atoms, 48 k-points, bands at 14 k-points): 17 s on 4 vCPUs (AMD EPYC).", "Together these used 5.6 vCPU-minutes."]}}